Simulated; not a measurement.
{"formula": "RbCeGeS4", "space_group": "P2_1/m", "property": "magnetic ordering temperature, exchange couplings and magnons", "method": {"name": "r²SCAN+rVV10 fit to collinear orders' energies, with a classical Monte Carlo", "program": "The DFT code and UppASD 6.0.2", "known_error": "Our tests had too few crystals with such spins to give its error."}, "notes": ["These values belong to the calculated collinear order, which may well not be the real one, and another order would have others.", "The couplings are from the energies of collinear orders, with the relaxed crystal held. 15 runs were made, in cells of up to 28 atoms. The k-meshes have 32 to 54 points.", "The Curie–Weiss temperature is much rougher than an ordering temperature, and can have the wrong sign where couplings compete.", "With the same couplings, quantum spins S would have mean-field and Curie–Weiss temperatures (S + 1)/S times as large as these classical ones.", "The remaining notes are on the crystal's structure and ground state.", "r²SCAN leaves the 4f electron of trivalent Ce at the Fermi level, which can make an insulator a metal. A partly filled 4f shell has several states in r²SCAN, and a calculation can end in one that is up to 0.1 eV per atom above the lowest.", "r²SCAN+rVV10 can choose the wrong magnetic order, or give one to a crystal that really has none."], "caution": "Some of these results are doubtful; see the notes after them.", "values": {"neel_temperature_K": null}, "structure": {"cell": {"a": 6.606, "b": 6.65, "c": 8.956, "beta": 108.07}, "sites": [["Rb", "2e", 0.234, 0.25, 0.4368], ["Ce", "2e", 0.2637, 0.25, 0.9465], ["Ge", "2e", 0.7122, 0.25, 0.8193], ["S", "2e", 0.9101, 0.25, 0.0699], ["S", "2e", 0.9092, 0.25, 0.663], ["S", "4f", 0.4915, 0.5077, 0.7829]], "relaxed_in": "r²SCAN+rVV10", "starting_structure": "a calculated one from the Alexandria database"}, "ground_state": {"method": "r²SCAN+rVV10", "program": "dft", "energy_above_hull_meV_per_atom": 0, "magnetic_order": "antiferromagnetic"}, "notes_on_the_results": {"notes": ["Those differ slightly, which adds to the error of any difference between the runs, and can by itself fail a check.", "Because of the f moments of Ce, none of the figures below is given as a value.", "They are fitted to E = −Σ J e·e over pairs of unit vectors, so a positive J favours parallel spins. There are 6 couplings, out to 9.0 Å, which take in those of longer bonds. Of the couplings, 4 are too small to tell from none, and taken as none. The fit misses the energies by 0.04 meV per spin, where those energies span 4.1 meV per spin. The spins are Ce 1.0 μB, by the orders' net moments. Spin–orbit coupling is left out, and the functional describes the f moments of Ce badly, so what follows may be far from the truth.", "The chief couplings in meV, each with the first atom's number of such neighbours and how their spins lie: Ce–Ce +0.47 (2 at 4.46 Å, half opposed), −1.77 (2 at 6.65 Å, opposed).", "All of one atom's couplings add up to: Ce +3.55 meV. In such a sum each counts as positive where it favours this order. In the model, parallel spins lie 3.1 meV per spin above this order, with the structure held.", "Cooled in UppASD, the model ends in a spiral or canted state, 0.01 meV per spin below this order. That gain is 0.8% of the cooled state's energy. In that state the Ce–Ce pairs at 4.46 Å that are opposed in this order have a mean cosine of +0.05, and the Ce–Ce pairs at 4.46 Å that are parallel in this order have a mean cosine of +0.05. The gain is under twice what the fit misses its own energies by, so it doesn't show which state is really lower.", "In a classical Monte Carlo (UppASD) the cooled state orders at 0.40 K, against 14 K in mean field. That state isn't the collinear order that was calculated. Its couplings of over a twentieth of the strongest join the spins only into chains. The Monte Carlo's figure then rests on what little holds the order together, and on the shape of the sample that was simulated, so it isn't given as a value. Whether and where the real crystal orders would also depend on quantum fluctuations and on the anisotropy, which is left out. The Curie–Weiss temperature is −10 K for these classical spins.", "The remaining notes are on the crystal's structure and ground state.", "Beside the open 4f shell of trivalent Ce, the gap in r²SCAN+rVV10 usually opens at the 4f levels, and one of this size was typically a third of HSE06's in our tests."]}, "run_times": {"this_property": ["r²SCAN+rVV10 single point, 2 runs (28 atoms, 36 k-points, spin-polarised): 44 to 85 s each on 16 vCPUs (Intel Xeon).", "r²SCAN+rVV10 single point, 13 runs (spin-polarised): from 54 s (14 atoms, 54 k-points) to 3.4 min (28 atoms, 36 k-points) on 16 vCPUs (Intel Xeon), summing to 25 min.", "UppASD, classical Heisenberg Monte Carlo temperature scan with the model's ground state (4 spins and 8 couplings per cell, supercells of some thousands of spins): 38 s on 16 vCPUs (Intel Xeon).", "Together these used 7.5 vCPU-hours."]}}